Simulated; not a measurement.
{"material": "amorphous Sb₃₆Ge₂₄Te₄₀", "family": "selector and phase-change alloys", "design": {"base": "Ge", "second": "Te", "second_percent": 40, "third": "Sb", "third_percent": 36, "fourth": null, "fourth_percent": 0}, "nominal_atomic_percent": {"Ge": 24.0, "Sb": 36.0, "Te": 40.0}, "method": "One cell of this glass, which learned potentials quenched from the melt and DFT then relaxed. One cell's values scatter about the glass's. The melts were cooled under a load, which was chosen to bring six trial glasses near their measured densities. So fast a quench leaves more disorder than a real glass has, and the composition may really crystallise or unmix. VASP then calculated the cells in r²SCAN+rVV10 at one k-point, without spin. A cell counts as relaxed if no force is over 0.15 eV/Å. A learned potential proposes how the ions follow a strain or a field, and directions in which it slides are pinned. That can leave one cell's modulus a fifth too high. The moduli are Voigt's averages, an upper bound. Neighbours are counted within 0.4 Å of the sum of their covalent radii but not across four-membered rings, and their means are over the atoms. The mean bond length averages each kind of bond's median. The formation energy is from the elements' crystals and molecules, whose runs had their own cutoff and k-meshes, with no correction. The electrons' responses are plain r²SCAN's. The spectrum is of independent electrons on a finer mesh, with the empty bands raised by HSE06's shift. Tauc's line is fitted where α is 100,000 to 400,000 per cm. The index is at 1550 nm, from that spectrum alone. The index leaves out the defects' absorption, below the Tauc gap or under 0.25 eV in r²SCAN. A nearly gapless cell's index can be a fifth from the others'.", "check_against_measurements": {"summary": "Against measurements on chalcogenide films and glasses, this method's mean error, and its root-mean-square error in a change, were: density 3% low and 4% (32 cases, and 1 with no value); Young's modulus 14% low and 20% (32 cases); index 7% high and 11% (18 cases); dielectric constant κ 4% high and 24% (8 cases, and 2 with no value); Tauc gap 22% low and 29% (27 cases). Over amorphous materials of all sorts, they were 1% high and 2% for 50 bond lengths, and 1% high and 13% for 53 coordination numbers. Between like materials the Tauc gap did no better than predicting no change. There were too few cases to judge dielectric constant κ. No formation energy or thermal conductivity was compared.", "properties": {"density": {"bar": "met", "least_change_taken_as_resolved": "10%"}, "Young's modulus": {"bar": "missed, with an error in a change of 20%, against a bar of 13% and 44% for predicting no change", "least_change_taken_as_resolved": "22%"}, "refractive index": {"bar": "missed, with an error in a change of 11%, against a bar of 3.5% and 22% for predicting no change", "least_change_taken_as_resolved": "13%"}, "mean bond length": {"bar": "missed, with an error in a change of 2.7% among films, against a bar of 2% and 22% for predicting no change", "least_change_taken_as_resolved": "4%"}, "mean coordination number": {"bar": "missed, with an error in a change of 13% (15% among films), against a bar of 10% and 69% for predicting no change", "least_change_taken_as_resolved": "17%"}}, "failed": {"Tauc gap, between like materials": "an error in a change of 29%, against a bar of 9% and 24% for predicting no change"}}, "atoms_in_the_cell": {"Ge": 24, "Sb": 36, "Te": 40}, "density_g_per_cm3": 5.845, "youngs_modulus_gpa": 27.82, "mean_coordination": 2.98, "mean_bond_length_angstrom": 2.81, "formation_energy_ev_per_atom": 0.073, "refractive_index": 5.729, "tauc_gap_ev": 0.256, "bulk_modulus_gpa": 21.936, "shear_modulus_gpa": 10.795, "hse06_gap_between_levels_at_gamma_ev": 0.62, "failures": ["It gave no response to a field. The electrons didn't reach self-consistency."], "structure_from_the_learned_potential": {"cubic_cell_side_angstrom": 14.594, "positions_angstrom": {"Ge": [[2.956, 6.978, 13.376], [3.693, 12.122, 4.76], [2.518, 13.93, 5.953], [1.229, 12.827, 7.797], [0.019, 0.152, 8.843], [12.59, 14.279, 1.442], [4.817, 1.553, 13.078], [3.982, 6.194, 4.458], [12.112, 0.405, 12.428], [13.264, 3.61, 7.6], [11.34, 11.142, 1.982], [5.171, 9.141, 1.508], [2.938, 11.873, 9.237], [11.294, 1.87, 9.101], [13.63, 7.512, 1.532], [7.063, 7.252, 7.979], [3.851, 14.123, 9.828], [4.886, 10.803, 8.044], [14.38, 11.118, 6.867], [12.383, 7.166, 6.824], [4.851, 6.981, 0.454], [4.699, 5.294, 2.219], [3.635, 0.811, 7.64], [0.826, 13.649, 13.61]], "Sb": [[7.467, 2.399, 7.972], [14.303, 4.842, 4.091], [11.05, 12.581, 9.424], [2.086, 14.258, 1.61], [7.35, 6.955, 14.048], [2.978, 10.505, 0.987], [6.367, 14.41, 6.985], [9.576, 0.396, 4.741], [10.536, 11.006, 5.524], [4.898, 3.119, 6.9], [6.969, 3.888, 2.156], [6.462, 13.946, 10.411], [10.895, 6.723, 12.91], [12.23, 10.076, 8.011], [10.117, 4.163, 5.519], [7.591, 13.53, 3.233], [10.137, 8.164, 10.092], [1.876, 10.309, 11.174], [10.486, 4.373, 0.035], [5.028, 4.798, 11.115], [6.059, 11.428, 5.699], [2.258, 9.917, 4.25], [8.531, 0.478, 0.862], [2.511, 3.961, 1.446], [3.5, 7.931, 10.916], [8.055, 7.816, 4.378], [13.561, 5.634, 12.661], [0.873, 0.564, 4.172], [3.693, 11.82, 13.048], [4.37, 12.678, 2.261], [12.423, 10.468, 12.944], [5.297, 8.679, 4.14], [14.514, 11.645, 4.234], [8.656, 6.228, 1.958], [5.492, 9.645, 12.211], [13.733, 9.384, 10.441]], "Te": [[14.086, 11.952, 0.934], [12.355, 14.378, 7.525], [2.158, 3.152, 4.281], [12.588, 2.576, 5.163], [2.608, 4.431, 12.82], [0.539, 8.068, 13.833], [14.094, 6.681, 9.955], [13.572, 1.91, 10.663], [1.499, 9.136, 6.883], [7.345, 3.944, 13.934], [1.24, 2.155, 7.72], [10.394, 1.998, 2.402], [3.664, 4.891, 8.709], [9.772, 0.288, 10.796], [10.515, 13.181, 14.558], [7.339, 10.066, 0.407], [8.915, 12.868, 7.297], [11.724, 13.185, 4.061], [13.229, 4.81, 1.017], [7.206, 5.494, 5.984], [13.524, 12.791, 11.387], [9.81, 10.519, 11.672], [8.798, 10.619, 3.111], [6.708, 10.945, 9.949], [14.111, 1.317, 14.388], [10.911, 5.19, 8.066], [1.74, 6.836, 3.006], [7.646, 6.696, 10.493], [4.609, 8.206, 7.745], [6.147, 13.699, 13.267], [11.255, 3.754, 11.843], [6.387, 1.335, 4.525], [4.14, 1.582, 1.172], [2.556, 0.826, 11.703], [11.387, 6.442, 4.327], [0.173, 5.726, 6.747], [11.211, 8.535, 0.549], [9.005, 8.902, 7.466], [12.733, 9.461, 3.992], [6.767, 2.423, 10.704]]}}, "structure_relaxed_by_dft": {"cubic_cell_side_angstrom": 14.722, "positions_angstrom": {"Ge": [[2.975, 7.083, 13.631], [3.685, 12.194, 4.947], [2.657, 14.048, 6.218], [1.269, 13.009, 8.006], [0.024, 0.275, 8.822], [12.637, 14.383, 1.446], [4.867, 1.509, 13.188], [4.026, 6.232, 4.447], [12.317, 0.25, 12.517], [13.562, 3.691, 7.74], [11.33, 11.092, 2.053], [5.114, 9.286, 1.62], [3.015, 11.941, 9.363], [11.482, 1.982, 9.237], [13.561, 7.429, 1.606], [7.033, 7.134, 7.937], [4.077, 14.1, 10.008], [4.89, 10.721, 8.163], [14.52, 11.323, 7.022], [12.484, 7.327, 6.621], [4.91, 7.113, 0.503], [4.714, 5.326, 2.161], [4.209, 0.512, 7.759], [0.812, 13.732, 13.831]], "Sb": [[7.62, 2.304, 8.032], [14.48, 4.783, 4.077], [11.234, 12.718, 9.663], [1.948, 14.457, 1.861], [7.413, 7.212, 14.197], [2.884, 10.654, 1.147], [6.66, 14.51, 6.734], [9.71, 0.472, 4.619], [10.587, 11.143, 5.714], [5.012, 2.994, 7.027], [6.91, 3.834, 1.789], [6.653, 13.886, 10.743], [11.115, 6.779, 12.765], [12.243, 10.417, 8.064], [10.224, 4.224, 5.654], [7.636, 13.995, 2.963], [10.141, 8.239, 9.788], [1.941, 10.386, 11.327], [10.623, 4.406, 14.368], [5.181, 4.8, 11.229], [6.096, 11.406, 5.821], [2.258, 9.939, 4.588], [8.67, 0.855, 0.708], [2.472, 4.081, 1.327], [3.522, 7.984, 11.167], [8.14, 7.782, 4.303], [13.815, 5.688, 12.728], [0.966, 0.663, 4.578], [3.538, 11.957, 13.316], [4.234, 12.859, 2.426], [12.671, 10.537, 12.935], [5.369, 8.737, 4.223], [14.679, 11.707, 4.386], [8.69, 6.138, 1.875], [5.4, 9.825, 12.488], [14.041, 9.478, 10.409]], "Te": [[14.016, 12.015, 0.766], [12.411, 14.515, 7.64], [2.211, 3.204, 4.237], [12.703, 2.611, 5.352], [2.712, 4.538, 12.938], [0.496, 8.005, 14.1], [0.024, 6.801, 10.185], [13.811, 1.866, 10.754], [1.434, 9.28, 7.246], [7.265, 4.316, 13.72], [1.21, 2.227, 7.584], [10.591, 2.104, 2.46], [3.748, 4.784, 8.772], [9.916, 0.549, 10.985], [10.514, 13.464, 14.687], [7.333, 10.33, 0.646], [9.046, 12.756, 7.791], [11.786, 13.281, 4.132], [13.126, 4.744, 1.003], [7.186, 5.417, 5.878], [13.882, 12.867, 11.514], [9.97, 10.436, 11.645], [8.73, 10.626, 3.228], [6.703, 10.891, 10.184], [14.136, 1.294, 14.483], [10.967, 5.49, 8.06], [1.727, 6.93, 3.097], [7.711, 6.73, 10.484], [4.572, 8.093, 7.889], [6.164, 13.796, 13.564], [11.344, 4.042, 11.547], [5.998, 1.24, 4.317], [3.959, 1.608, 1.074], [2.692, 0.752, 11.773], [11.426, 6.411, 4.247], [0.159, 5.832, 6.636], [11.368, 8.591, 0.406], [8.67, 9.115, 7.431], [12.822, 9.612, 4.042], [6.922, 2.34, 10.761]]}}, "run_times": ["melt and quench on a learned NEP in LAMMPS, and an anneal on PET-MAD-S 1.6, 6 runs (100 atoms): 1,384 to 1,817 s each on 4 vCPUs (AMD EPYC).", "r²SCAN+rVV10 relaxation in VASP, 6 runs (100 atoms): 743 to 1,657 s each on 16 vCPUs (AMD EPYC, Intel Xeon).", "r²SCAN response to a field in VASP, with no result, 3 runs: 110 to 3,873 s each on 16 vCPUs (AMD EPYC, Intel Xeon).", "r²SCAN+rVV10 elastic constants in VASP, 6 runs (100 atoms): 974 to 1,544 s each on 16 vCPUs (AMD EPYC, Intel Xeon).", "HSE06 levels in VASP, 4 runs (100 atoms): 202 to 241 s each on 16 vCPUs (AMD EPYC).", "r²SCAN optical spectrum in VASP, 4 runs (100 atoms): 535 to 973 s each on 16 vCPUs (AMD EPYC).", "r²SCAN response to a field in VASP (100 atoms): 7,754 s on 16 vCPUs (AMD EPYC).", "r²SCAN+rVV10 force constants in VASP (100 atoms): 814 s on 16 vCPUs (AMD EPYC)."]}